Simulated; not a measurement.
{"formula": "Ni3Sn", "space_group": "Pm-3m", "property": "plasma frequency and Fermi velocity", "method": {"name": "r²SCAN", "program": "The DFT code and BoltzTraP2 26.3.1", "known_error": "In our tests on 28 metals, its plasma frequencies missed the measured ones by 13% in the median and were mostly too high, most of all in the magnets Fe and FeSn, at 1.7 and 2.6 times the measured."}, "notes": ["BoltzTraP2 interpolated the bands from 168 irreducible k-points. The sums over the Fermi surface are at 300 K, without spin–orbit coupling. The plasma frequency is Drude's, unscreened. All electrons are taken to have one mean free path λ, which isn't calculated. Correlations that make electrons heavier are left out."], "values": {"plasma_frequency_eV": 1.74, "rms_fermi_velocity_1e5_m_per_s": 1.55, "resistivity_times_mean_free_path_1e-16_ohm_m2": 30.3}, "structure": {"cell": {"a": 3.688}, "sites": [["Ni", "3c", 0, 0.5, 0.5], ["Sn", "1a", 0, 0, 0]], "relaxed_in": "r²SCAN", "starting_structure": "a measured one from the Crystallography Open Database"}, "ground_state": {"method": "r²SCAN", "program": "dft", "energy_above_hull_meV_per_atom": 6, "magnetic_order": "none"}, "run_times": {"this_property": ["r²SCAN single point with band energies, 3 runs (4 atoms, 864 k-points): from 5 s (bands at 70 k-points) to 9 s (bands at 320 k-points) on 4 vCPUs, summing to 22 s.", "BoltzTraP2, band interpolation and Boltzmann transport, 2 runs (4 atoms, 5 bands): 3 s (70 irreducible k-points) and 3 s (168 irreducible k-points) on 4 vCPUs (AMD EPYC).", "Together these used 1.9 vCPU-minutes."]}}